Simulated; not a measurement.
{"formula": "SrNiZr2N4", "space_group": "Cmcm", "property": "relaxed structure and formation energy", "method": {"name": "r²SCAN", "program": "dft", "known_error": "On magnetic metals in our tests, it missed measured formation enthalpies by 0.08 eV per atom and volumes by 2% on average. Its competing phases and elements may have used any of our builds. Put on one zero, their energies agreed within 0.13 meV per atom in nine of ten, but about one magnetic run in fifty ended in another state."}, "notes": ["A learned potential took the relaxation's first steps, and DFT finished it. No distortion of lower symmetry was looked for, except any that an order of spins or orbitals brings, so the crystal may be unstable against one.", "The hull is built from a list of measured and predicted phases of these elements, in the same method. Most of those were relaxed by a learned potential and then loosely by DFT, which in a few left the potential's cell as it was.", "In our tests the cohesive energies of 22 transition metals missed by 0.4 eV per atom on average, and a compound carries its elements' errors in proportion.", "The states at the Fermi level are averaged over about 0.1 eV.", "A label such as N1 counts that element's sites, in the structure's order.", "Our list of phases has no other structure of this formula, so none was compared.", "r²SCAN can give a metal moments that are too large, or that the real one lacks, and can choose the wrong order."], "caution": "Some of these results are doubtful; see the notes after them.", "values": {"formation_energy_eV_per_atom": -1.314, "energy_above_hull_meV_per_atom": 18, "cohesive_energy_eV_per_atom": 5.94, "band_gap_eV": 0.0, "states_at_fermi_level_per_eV_per_atom": 0.14, "unenhanced_sommerfeld_coefficient_mJ_per_K2_per_mol_of_atoms": 0.32, "density_g_per_cm3": 6.16, "volume_Å3_per_atom": 12.97, "magnetic_order": "antiferromagnetic", "kind_of_order_is_decided_in_this_method": true, "net_moment_μB_per_formula_unit": 0.0, "dimensions_of_bonding": 3, "is_polar": false, "nearest_neighbours_Å": {"Ni–N": 1.92, "Zr–N": 2.14, "Sr–N": 2.59}, "neighbours": {"Sr": "8 N (2 at 2.59, 4 at 2.80 and 2 at 3.03 Å) and 3 Ni (1 at 2.97 and 2 at 3.06 Å) [1 more N at 3.56 Å]", "Ni": "4 N (2 at 1.92 and 2 at 1.93 Å) and 4 Zr at 2.80 Å [NiN₄ tetrahedron, angles 106 to 119°]", "Zr": "6 N at 2.14 to 2.32 Å, 2 Ni at 2.80 Å and 5 Zr (1 at 3.21, 2 at 3.27 and 2 at 3.31 Å) [ZrN₆ octahedron, angles 83 to 98°]", "N1": "4 Zr at 2.31 Å and 2 Sr at 3.03 Å", "N2": "2 Ni at 1.93 Å (119° apart), 2 Zr at 2.32 Å and 2 Sr at 2.59 Å", "N3": "1 Ni at 1.92 Å, 3 Zr (1 at 2.14 and 2 at 2.24 Å) and 2 Sr at 2.80 Å"}, "shortest_distances_of_other_pairs_Å": {"Sr–Sr": 3.31, "Ni–Ni": 3.31, "Sr–Zr": 3.69}, "lowest_mixture_of_other_formulas": [{"formula": "SrZr4N6", "space_group": "Cmcm", "share_of_atoms": 0.688, "formation_energy_eV_per_atom": -1.759, "structure_is_from": "Alexandria"}, {"formula": "SrN2", "space_group": "I4/mmm", "share_of_atoms": 0.188, "formation_energy_eV_per_atom": -0.654, "structure_is_from": "the Materials Project"}, {"formula": "Ni", "share_of_atoms": 0.125}], "energy_above_that_mixture_meV_per_atom": 18}, "structure": {"cell": {"a": 3.313, "b": 11.103, "c": 11.28}, "sites": [["Sr", "4c", 0, 0.1007, 0.25], ["Ni", "4c", 0, 0.8327, 0.25], ["Zr", "8f", 0, 0.3654, 0.0522], ["N", "4a", 0, 0, 0], ["N", "4c", 0, 0.4212, 0.25], ["N", "8f", 0, 0.259, 0.6059]], "relaxed_in": "r²SCAN", "before_relaxation": {"source": "a calculated one from the Alexandria database", "space_group": "Cmcm", "cell": {"a": 3.297, "b": 11.224, "c": 11.318}, "sites": [["Sr", "4c", 0, 0.1055, 0.25], ["Ni", "4c", 0, 0.8389, 0.25], ["Zr", "8f", 0, 0.366, 0.0514], ["N", "4a", 0, 0, 0], ["N", "4c", 0, 0.4241, 0.25], ["N", "8f", 0, 0.261, 0.6084]]}}, "notes_on_the_results": {"notes": ["Through its 8 N, Sr shares faces with 2 Sr, edges with 3 Ni and 10 Zr, and corners with 2 Sr, 2 Ni and 4 Zr. Through its 4 N, Ni shares edges with 3 Sr and 4 Zr, and corners with 2 Sr, 2 Ni (Ni–N–Ni 119°) and 2 Zr. Through its 6 N, Zr shares edges with 5 Sr, 2 Ni and 5 Zr, and corners with 2 Sr, 1 Ni and 3 Zr (Zr–N–Zr 149 to 180°).", "The formation energy is relative to fcc Sr (ferromagnetic in r²SCAN, unlike the real metal; the moments lower that metal by about 8 meV per Sr atom), ferromagnetic fcc Ni, ω-Zr (lower in r²SCAN than its usual form) and N₂ molecules.", "Its electrons could fill whole bands, but these overlap the next by at least 1.32 eV.", "Without a U, r²SCAN may turn an insulating nitride with moments into a metal: in our tests HSE06 opened a gap of over 0.3 eV in 12 of 40 such metals."]}, "run_times": {"relaxation_and_ground_state": ["The learned potential PET-OMat, first guess at the structure, which DFT may not use (16 atoms): 7 s on 4 vCPUs (AMD EPYC).", "r²SCAN single point, 2 runs (16 atoms): 15 s (192 k-points, light settings) and 23 s (48 k-points, spin-polarised) on 4 vCPUs (AMD EPYC).", "r²SCAN single point, 14 runs (spin-polarised): from 10 s (16 atoms, 192 k-points, light settings) to 2.5 min (64 atoms, 144 k-points) on 16 vCPUs, summing to 9.5 min.", "r²SCAN relaxation, 3 runs (spin-polarised): from 29 s (16 atoms, 192 k-points, 7 steps) to 59 s (64 atoms, 48 k-points, 5 steps) on 16 vCPUs (AMD EPYC), summing to 2.1 min.", "r²SCAN single point with band energies (32 atoms, 288 k-points, bands at 129 k-points, spin-polarised): 85 s on 16 vCPUs (AMD EPYC).", "Together these used 3.5 vCPU-hours."]}}